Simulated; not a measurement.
{"formula": "KCd2AtO6", "space_group": "R3", "property": "spin–orbit splittings at the band edges", "method": {"name": "r²SCAN with spin–orbit coupling", "program": "dft", "known_error": "In our tests on 11 semiconductors with no atom heavier than tellurium, r²SCAN's split-off energies were typically 5% under the measured ones (in Carrier and Wei, arXiv:cond-mat/0403409), while its gaps are usually too narrow, and its spin splittings have had only one test against measurement (Sakano et al., arXiv:1205.3005)."}, "notes": ["The bands, and so the gap, were made self-consistent with spin–orbit coupling, with no atom moved.", "Coordinates of k are in the reciprocal axes of the conventional cell.", "The remaining notes are on the crystal's structure and ground state.", "Nearly all the compounds of At from which the hull is built are copies of like elements' compounds, so a missing competing phase is likelier than usual.", "Spin–orbit coupling, left out unless a result names it, is strong in At. In our r²SCAN tests it raised four astatides' formation energies by 0.2 eV per At atom, lowered KAtF₄'s by as much, and narrowed the astatides' gaps by up to 0.9 eV.", "The gap of an oxide of Zn, Cd, In or tetravalent Sn in r²SCAN is often half the real one."], "caution": "Some of these results are doubtful; see the notes after them.", "values": {"r²SCAN_gap_without_the_coupling_eV": 0.77, "r²SCAN_gap_with_the_coupling_eV": 0.79, "valence_top_at": "near k = (0, 0, 0.5)", "conduction_bottom_at": "near k = (0.01, 0, 0.01)", "valence_spin_splitting_meV": 13, "conduction_spin_splitting_meV": 1, "conduction_spin_splitting_coefficient_α_eV_Å": 0.08}, "structure": {"cell": {"a": 5.811, "c": 15.538}, "sites": [["K", "3a", 0, 0, 0], ["Cd", "3a", 0, 0, 0.2124], ["Cd", "3a", 0, 0, 0.7273], ["At", "3a", 0, 0, 0.5221], ["O", "9b", 0.039, 0.3692, 0.1209], ["O", "9b", 0.0907, 0.7083, 0.2705]], "relaxed_in": "r²SCAN", "starting_structure": "a guess, made by putting other elements into another crystal's structure, with its cell estimated from like compounds, by learned potentials and a fit to DFT's volumes"}, "ground_state": {"method": "r²SCAN", "program": "dft", "energy_above_hull_meV_per_atom": 94, "magnetic_order": "none"}, "notes_on_the_results": {"notes": ["r²SCAN's gap with the coupling, 0.79 eV, is well under HSE06's with spin–orbit coupling, 1.79, which can make the spin splittings many times too large.", "Without the coupling, neither edge is a threefold level that lies clear of the other bands, so no split-off energy is given.", "Spins at the valence edge: the band's two branches lie 13 meV apart, with their spins along [0 0 1]. The edge is a valley away from the k-points at which time reversal makes them meet, so it has no linear coefficient. Of such points the band comes nearest to the edge at Γ, 36 meV lower, near which its branches part by 2αk, with α of 0.26 eV Å along [0 0 1] and next to nothing across it.", "Spins at the conduction edge: the band's two branches lie 1.1 meV apart. The edge lies 0.007 Å⁻¹ from Γ, where time reversal makes them meet, and under 1 meV lower than the band there. Near Γ they part by 2αk, with a linear coefficient α of 0.08 eV Å across [0 0 1] and next to nothing along it. The spins circle round the point at right angles to k, in Rashba's pattern. Their component along any one axis makes up at most 50% of their squared length, with each direction of k weighted by its splitting squared. Rashba's pattern makes up 99% of the spins' squared length, with the same weights."]}, "run_times": {"this_property": ["r²SCAN+SOC single point with band energies (10 atoms, 100 k-points, with a search for the band edges over many further k-points): 1.8 min on 16 vCPUs (Intel Xeon)."]}}